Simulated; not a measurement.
{"formula": "K2AgZnBr5", "space_group": "Cmc2_1", "property": "spin–orbit splittings at the band edges", "method": {"name": "r²SCAN with spin–orbit coupling", "program": "dft", "known_error": "In our tests on 11 semiconductors with no atom heavier than tellurium, r²SCAN's split-off energies were typically 5% under the measured ones (in Carrier and Wei, arXiv:cond-mat/0403409), while its gaps are usually too narrow, and its spin splittings have had only one test against measurement (Sakano et al., arXiv:1205.3005)."}, "notes": ["The bands, and so the gap, were made self-consistent with spin–orbit coupling, with no atom moved.", "Coordinates of k are in the reciprocal axes of the conventional cell.", "The remaining notes are on the crystal's structure and ground state.", "r²SCAN+rVV10 puts Cu's and Ag's filled d levels too high, so such a compound's gap is typically 1 to 2 eV too narrow, and can close."], "structure": {"cell": {"a": 4.133, "b": 19.179, "c": 13.191}, "sites": [["K", "4a", 0, 0.1272, 0], ["K", "4a", 0, 0.1297, 0.3685], ["Ag", "4a", 0, 0.2257, 0.7145], ["Zn", "4a", 0, 0.4329, 0.1133], ["Br", "4a", 0, 0.0433, 0.7103], ["Br", "4a", 0, 0.2992, 0.3479], ["Br", "4a", 0, 0.3124, 0.0596], ["Br", "4a", 0, 0.3644, 0.6847], ["Br", "4a", 0, 0.4951, 0.9559]], "relaxed_in": "r²SCAN+rVV10", "starting_structure": "a calculated one from the Alexandria database"}, "values": {"r²SCAN_gap_without_the_coupling_eV": 2.56, "r²SCAN_gap_with_the_coupling_eV": 2.54, "valence_top_at": "near k = (0, 0.67, 0)", "conduction_bottom_at": "Γ", "valence_spin_splitting_meV": 2, "valence_spin_splitting_coefficient_α_eV_Å": 0.05, "conduction_spin_splitting_meV": 0, "conduction_spin_splitting_coefficient_α_eV_Å": 0.08}, "ground_state": {"method": "r²SCAN+rVV10", "program": "dft", "energy_above_hull_meV_per_atom": 24, "magnetic_order": "none"}, "notes_on_the_results": {"notes": ["Without the coupling, neither edge is a threefold level that lies clear of the other bands, so no split-off energy is given.", "Spins at the valence edge: the band's two branches lie 1.6 meV apart. The edge lies 0.109 Å⁻¹ from the zone-boundary point k = (0, 1, 0), where time reversal makes them meet, and under 1 meV higher than the band there. Near that point they part by 2αk, with a linear coefficient α of 0.05 eV Å along [1 0 0] and next to nothing across it. The edge was found in a direction in which α is under 0.05 eV Å. The spins keep mostly to one axis, along [0 1 0]. Their component along it makes up 97% of their squared length, with each direction of k weighted by its splitting squared. Rashba's pattern makes up 68% of the spins' squared length, with the same weights.", "Spins at the conduction edge: the band's two branches lie within 1 meV of each other. Near Γ they part by 2αk, with a linear coefficient α of 0.08 eV Å along [1 0 0] and next to nothing across it. The spins keep mostly to one axis, along [0 1 0]. Their component along it makes up 96% of their squared length, with each direction of k weighted by its splitting squared. Rashba's pattern makes up 30% of the spins' squared length, with the same weights."]}, "run_times": {"this_property": ["r²SCAN single point, 2 runs (18 atoms): 19 s (20 k-points) and 51 s (80 k-points) on 4 vCPUs (Intel Xeon).", "r²SCAN single point with band energies (18 atoms, 20 k-points, bands at 48 k-points): 27 s on 16 vCPUs (Intel Xeon).", "r²SCAN single point with band energies (18 atoms, 20 k-points, bands at 5 k-points): 22 s on 4 vCPUs (Intel Xeon).", "r²SCAN+SOC single point with band energies (18 atoms, 20 k-points, with a search for the band edges over many further k-points): 3.3 min on 16 vCPUs (Intel Xeon).", "Together these used 66 vCPU-minutes."]}}